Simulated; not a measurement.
{"material": "amorphous SiO₂/largely crystalline HfO₂ with an oxide layer of 50% Be and 50% Ga", "family": "dipole layers between amorphous silica and largely crystalline hafnia", "design": {"dopant": "Be", "codopant": "Ga", "share": 50}, "added_cations_1e14_per_cm2": {"Be": 3.63, "Ga": 3.63}, "method": "Learned potentials made this structure. NEP89 quenched the two films, and PET-MAD relaxed them, and then, with every mass set to 25 u, melted the middle of the stack at 5000 K, held it at 3200 K for 4.5 ps, cooled it to 1400 K in 9 ps and then to 100 K, and relaxed it. r²SCAN at 500 eV (PAW, Γ point, dipole correction) then relaxed it for up to 12 steps, towards 0.12 eV/Å. Atoms tagged 0 stayed where the potentials put them, and those tagged 2 moved as one body. The undoped stacks' and crystalline oxides' values were calculated beforehand in the DFT code, with the same PAW files. A threshold shift is the vacuum step of a blank, which is the same stack with a layer of HfO₂, less this stack's.", "check_against_measurements": "This method missed its check: for six elements, differences between mean shifts were 0.32 V off, where 0.25 was allowed and predicting no change gives 0.44. That supports a large change's direction, and not its size. The other quantities are unchecked. No measured shift was compared for Be. No measured shift was compared for Ga.", "limits": "There is no silicon channel, gate metal or fixed charge, and the layer was put at the interface by hand. The potentials have no explicit long-range electrostatics. PET-MAD's energies favour large dipoles more than r²SCAN's do, so it probably exaggerates differences between layers. The slab's free faces can set its gap. The melt's height is fixed by an assumed volume for each oxide, which the added thickness mostly repeats.", "note": "This is one small glass. Its step scatters from glass to glass by 0.6 to 1.2 V, depending on the layer, so only the mean of many is a prediction. A state's shares are as the DFT code divides it among the atoms, and another division would give other shares.", "zero_of_the_shifts": "The blank only adds HfO₂ to HfO₂, which should shift nothing, yet its vacuum step lies 0.26 ± 0.05 V from that of the stack with no layer, for an unknown cause. So the zero of these shifts is unsure by about that much, and those from the blank were mostly more negative than the measured ones.", "threshold_shift_of_all_cells_V": {"mean": 0.03, "standard_error": 0.076, "cells": 126, "mean_from_the_stack_with_no_layer": 0.293}, "r2SCAN": {"vacuum_step_hafnia_less_silica_eV": -0.998, "slab_gap_eV": 4.164, "highest_filled_state_shares": {"O": 0.95, "Si": 0.0, "Hf": 0.04, "Ga": 0.0, "Be": 0.01}, "lowest_empty_state_shares": {"O": 0.55, "Si": 0.03, "Hf": 0.32, "Ga": 0.09, "Be": 0.02}, "threshold_shift_V": -0.341, "largest_force_left_eV_per_angstrom": 0.064, "dopants": {"Be": {"effective_coordination_number": 3.39, "oxygen_bond_angstrom": 1.61, "share_of_its_oxygens_on_Si": 0.33, "share_of_its_oxygens_on_Hf": 0.8}, "Ga": {"effective_coordination_number": 3.82, "oxygen_bond_angstrom": 1.839, "share_of_its_oxygens_on_Si": 0.2, "share_of_its_oxygens_on_Hf": 0.8}}, "Si_O_Si_bridges": 42, "oxygens_on_one_Si": 12, "O_O_bonds": 0}, "structure_from_the_learned_potentials": {"cell_angstrom": [10.5, 10.5, 29.0], "elements": "O Si O O O O Si O O O Si O O O Si O O Si O Si O Si O O O Si O Si Si O Si Si O O O O Si O O O O O Si O O O O O Si Si Si Si O O O O O O O O Si O O Si Si Si O O Si O Si O Hf O O O Hf Hf Hf O O O Hf Hf O O O Hf Hf O O Hf O O O O Hf O O Hf Hf Hf O O O O O O Hf O Hf O O O O O Hf O Hf Hf O Hf O Hf O O O O O O Hf O Hf O O O O O Hf Hf O O O O Ga O Ga Be Be O O O O Be O O Be Ga O O O Ga", "tags": "101011110110010110111010100010111101110000100001001010100100000101101100222222211122122112121111122112221122211121212121212121212211221212111211111111111111111111", "positions_angstrom": [[10.347, 1.192, 16.045], [9.276, 6.598, 9.188], [1.243, 10.248, 10.648], [2.996, 5.014, 5.471], [7.374, 2.134, 11.566], [10.142, 8.609, 11.974], [9.539, 4.61, 12.377], [10.439, 0.643, 12.792], [1.563, 6.036, 7.202], [8.808, 6.616, 10.766], [0.616, 2.115, 12.938], [9.256, 2.443, 7.756], [2.486, 1.594, 9.196], [0.462, 0.479, 18.588], [8.118, 1.306, 7.645], [8.978, 0.13, 10.719], [3.575, 5.908, 12.488], [5.619, 5.34, 8.742], [5.654, 0.783, 13.363], [2.737, 0.319, 10.226], [10.036, 3.337, 13.26], [3.418, 9.474, 7.725], [4.715, 8.891, 12.483], [8.483, 7.932, 8.67], [3.708, 0.614, 11.492], [4.455, 5.193, 6.174], [5.246, 6.572, 5.812], [1.819, 4.564, 6.539], [8.841, 1.875, 16.077], [4.248, 5.209, 7.832], [5.069, 10.427, 12.154], [1.25, 3.741, 10.517], [5.198, 3.769, 11.922], [0.078, 4.696, 11.141], [0.328, 7.123, 9.135], [7.915, 7.762, 13.096], [10.344, 10.163, 11.494], [2.778, 4.308, 10.615], [0.644, 3.569, 9.043], [4.739, 2.2, 7.888], [10.146, 8.079, 6.761], [4.772, 8.794, 7.15], [9.187, 7.331, 12.19], [6.522, 4.073, 8.223], [7.016, 1.912, 6.611], [3.622, 9.763, 9.328], [6.17, 6.789, 8.27], [6.268, 10.355, 11.01], [5.922, 2.996, 7.132], [5.887, 7.631, 6.897], [7.489, 0.811, 10.6], [8.675, 8.676, 7.244], [6.519, 3.207, 13.995], [8.685, 10.321, 7.293], [1.218, 2.429, 11.459], [0.257, 4.085, 6.436], [2.465, 3.141, 7.06], [2.683, 2.706, 16.678], [2.119, 8.528, 7.578], [7.323, 1.287, 9.059], [10.026, 3.853, 7.889], [3.101, 0.407, 6.992], [5.366, 3.873, 5.872], [7.268, 7.313, 14.507], [0.922, 7.451, 7.641], [6.72, 3.379, 12.345], [5.752, 6.677, 14.186], [9.201, 5.213, 8.289], [4.126, 4.875, 11.342], [5.128, 5.552, 10.254], [3.167, 1.871, 7.74], [7.318, 8.254, 6.407], [9.744, 2.424, 21.999], [8.39, 9.428, 23.46], [3.139, 5.924, 23.47], [8.389, 5.924, 23.461], [9.757, 5.923, 21.992], [7.088, 4.172, 23.098], [9.757, 9.425, 21.991], [8.146, 7.47, 18.799], [5.212, 4.784, 17.007], [5.687, 7.502, 18.11], [1.842, 7.674, 23.099], [7.094, 7.675, 23.091], [10.279, 6.0, 19.847], [8.331, 0.688, 21.509], [5.94, 2.426, 23.527], [3.107, 4.51, 16.631], [3.719, 7.679, 19.05], [3.081, 4.166, 21.518], [10.401, 6.98, 16.755], [1.835, 0.676, 23.106], [7.481, 4.821, 18.622], [4.282, 9.475, 19.84], [4.625, 6.024, 19.863], [7.83, 5.923, 15.23], [1.784, 7.847, 16.29], [0.687, 2.424, 23.529], [5.61, 4.172, 21.714], [1.978, 1.09, 15.755], [10.078, 5.066, 15.99], [4.505, 5.924, 21.997], [0.361, 4.172, 21.716], [5.949, 5.929, 23.519], [1.108, 9.626, 16.189], [9.553, 2.578, 19.909], [3.093, 7.676, 21.515], [5.609, 0.678, 21.715], [4.493, 2.426, 22.006], [3.085, 0.43, 17.748], [2.313, 0.947, 19.472], [8.365, 1.578, 17.593], [5.95, 9.423, 23.521], [7.214, 9.734, 19.522], [5.62, 7.676, 21.703], [8.897, 3.492, 15.811], [7.088, 0.677, 23.098], [6.998, 1.964, 19.667], [4.504, 9.426, 21.999], [8.97, 0.679, 19.241], [3.131, 2.427, 23.487], [7.227, 8.806, 17.52], [8.332, 4.165, 21.51], [10.169, 7.712, 18.706], [0.698, 5.928, 23.523], [1.706, 2.73, 19.626], [3.138, 9.427, 23.471], [3.634, 8.195, 16.991], [0.361, 0.679, 21.716], [3.08, 0.688, 21.52], [1.135, 4.532, 19.347], [1.554, 5.252, 15.329], [1.836, 4.171, 23.105], [8.381, 2.426, 23.478], [1.685, 8.003, 18.528], [0.372, 7.675, 21.706], [7.906, 4.509, 12.189], [8.344, 7.676, 21.505], [5.619, 0.642, 19.322], [5.987, 4.825, 15.158], [9.601, 9.231, 19.99], [0.697, 9.422, 23.522], [4.248, 1.957, 19.82], [2.592, 5.512, 18.3], [7.947, 3.519, 19.695], [9.814, 6.071, 13.104], [5.96, 5.724, 18.582], [2.752, 5.704, 14.238], [10.445, 10.378, 17.084], [7.155, 8.488, 15.556], [5.807, 10.342, 17.408], [1.718, 2.11, 14.072], [0.254, 4.318, 17.613], [6.638, 1.48, 14.232], [3.502, 0.023, 15.098], [2.771, 7.289, 14.502], [8.031, 8.421, 20.059], [4.204, 9.947, 16.627], [7.812, 1.17, 15.077], [9.194, 9.484, 17.521], [3.995, 4.822, 14.79], [4.211, 7.482, 13.355]]}, "structure_after_r2SCAN": {"cell_angstrom": [10.5, 10.5, 29.0], "elements": "O Si O O O O Si O O O Si O O O Si O O Si O Si O Si O O O Si O Si Si O Si Si O O O O Si O O O O O Si O O O O O Si Si Si Si O O O O O O O O Si O O Si Si Si O O Si O Si O Hf O O O Hf Hf Hf O O O Hf Hf O O O Hf Hf O O Hf O O O O Hf O O Hf Hf Hf O O O O O O Hf O Hf O O O O O Hf O Hf Hf O Hf O Hf O O O O O O Hf O Hf O O O O O Hf Hf O O O O Ga O Ga Be Be O O O O Be O O Be Ga O O O Ga", "tags": "101011110110010110111010100010111101110000100001001010100100000101101100222222211122122112121111122112221122211121212121212121212211221212111211111111111111111111", "positions_angstrom": [[10.367, 0.818, 15.941], [9.276, 6.598, 9.188], [1.214, 10.201, 10.604], [2.996, 5.014, 5.471], [7.461, 1.938, 11.586], [10.149, 8.543, 11.976], [9.669, 4.539, 12.389], [10.341, 0.623, 12.696], [1.563, 6.036, 7.202], [8.827, 6.54, 10.754], [0.671, 2.003, 12.928], [9.256, 2.443, 7.756], [2.486, 1.594, 9.196], [0.497, 0.094, 18.471], [8.118, 1.306, 7.645], [8.949, -0.048, 10.614], [3.61, 5.685, 12.463], [5.619, 5.34, 8.742], [5.637, 0.56, 13.312], [2.71, 0.293, 10.222], [10.232, 3.336, 13.35], [3.418, 9.474, 7.725], [4.68, 8.697, 12.34], [8.483, 7.932, 8.67], [3.675, 0.515, 11.503], [4.455, 5.193, 6.174], [5.246, 6.572, 5.812], [1.819, 4.564, 6.539], [8.861, 1.505, 15.981], [4.248, 5.209, 7.832], [5.039, 10.252, 12.086], [1.326, 3.656, 10.496], [5.337, 3.639, 11.818], [0.225, 4.654, 11.177], [0.328, 7.123, 9.135], [7.906, 7.602, 13.052], [10.309, 10.085, 11.443], [2.882, 4.141, 10.531], [0.644, 3.569, 9.043], [4.739, 2.2, 7.888], [10.146, 8.079, 6.761], [4.772, 8.794, 7.15], [9.214, 7.248, 12.178], [6.522, 4.073, 8.223], [7.016, 1.912, 6.611], [3.622, 9.763, 9.328], [6.17, 6.789, 8.27], [6.225, 10.239, 10.914], [5.922, 2.996, 7.132], [5.887, 7.631, 6.897], [7.478, 0.673, 10.555], [8.675, 8.676, 7.244], [6.588, 2.984, 13.924], [8.685, 10.321, 7.293], [1.256, 2.348, 11.446], [0.257, 4.085, 6.436], [2.465, 3.141, 7.06], [2.738, 2.348, 16.568], [2.119, 8.528, 7.578], [7.323, 1.287, 9.059], [10.026, 3.853, 7.889], [3.101, 0.407, 6.992], [5.366, 3.873, 5.872], [7.264, 7.058, 14.433], [0.922, 7.451, 7.641], [6.836, 3.225, 12.303], [5.76, 6.43, 14.091], [9.201, 5.213, 8.289], [4.204, 4.716, 11.302], [5.156, 5.517, 10.258], [3.167, 1.871, 7.74], [7.318, 8.254, 6.407], [9.784, 2.037, 21.907], [8.429, 9.041, 23.367], [3.179, 5.537, 23.377], [8.429, 5.536, 23.368], [9.797, 5.536, 21.9], [7.128, 3.784, 23.006], [9.797, 9.038, 21.898], [8.163, 7.086, 18.732], [5.261, 4.42, 16.941], [5.704, 7.118, 18.006], [1.882, 7.286, 23.007], [7.134, 7.287, 22.998], [10.308, 5.587, 19.756], [8.371, 0.301, 21.417], [5.979, 2.039, 23.435], [3.164, 4.147, 16.564], [3.736, 7.291, 18.967], [3.121, 3.779, 21.426], [10.398, 6.57, 16.674], [1.874, 0.289, 23.014], [7.528, 4.458, 18.546], [4.294, 9.098, 19.738], [4.66, 5.64, 19.776], [7.845, 5.655, 15.108], [1.788, 7.441, 16.202], [0.727, 2.037, 23.436], [5.65, 3.784, 21.622], [2.008, 0.702, 15.694], [10.134, 4.67, 15.874], [4.545, 5.537, 21.904], [0.401, 3.784, 21.624], [5.989, 5.542, 23.427], [1.11, 9.219, 16.097], [9.615, 2.22, 19.797], [3.133, 7.289, 21.422], [5.649, 0.291, 21.622], [4.532, 2.038, 21.913], [3.086, 0.059, 17.618], [2.359, 0.526, 19.382], [8.385, 1.158, 17.49], [5.99, 9.036, 23.428], [7.252, 9.356, 19.448], [5.66, 7.289, 21.61], [8.889, 3.131, 15.759], [7.128, 0.29, 23.006], [7.051, 1.594, 19.583], [4.544, 9.039, 21.906], [9.026, 0.297, 19.137], [3.17, 2.04, 23.395], [7.237, 8.438, 17.473], [8.372, 3.778, 21.418], [10.19, 7.297, 18.615], [0.738, 5.54, 23.431], [1.754, 2.299, 19.561], [3.178, 9.04, 23.378], [3.633, 7.818, 16.918], [0.401, 0.291, 21.623], [3.12, 0.301, 21.428], [1.107, 4.072, 19.244], [1.639, 4.996, 15.288], [1.876, 3.784, 23.013], [8.421, 2.039, 23.386], [1.706, 7.596, 18.454], [0.411, 7.288, 21.614], [8.056, 4.324, 12.16], [8.384, 7.289, 21.413], [5.67, 0.276, 19.241], [6.019, 4.562, 15.101], [9.639, 8.837, 19.898], [0.737, 9.034, 23.43], [4.284, 1.558, 19.718], [2.586, 5.08, 18.244], [7.989, 3.148, 19.608], [9.878, 6.014, 13.086], [6.007, 5.358, 18.518], [2.846, 5.442, 14.181], [10.462, 9.976, 16.97], [7.123, 8.203, 15.505], [5.813, 9.971, 17.337], [1.773, 1.807, 14.037], [0.289, 3.883, 17.477], [6.685, 1.239, 14.11], [3.499, -0.39, 14.995], [2.817, 7.027, 14.43], [8.089, 8.048, 19.975], [4.228, 9.554, 16.53], [7.845, 0.856, 14.935], [9.221, 9.088, 17.432], [4.052, 4.538, 14.72], [4.229, 7.302, 13.286]]}, "run_times": ["melt and quench of 2 cells with the learned potential PET-MAD, 64 runs (162 atoms): 2,162 to 5,181 s each on 4 vCPUs (AMD EPYC, Intel Xeon).", "r²SCAN relaxation, 127 runs (162 atoms): 99 to 544 s each on 16 vCPUs (AMD EPYC, Intel Xeon).", "HSE06 single point, 4 runs (162 atoms): 390 to 727 s each on 16 vCPUs (AMD EPYC, Intel Xeon)."]}